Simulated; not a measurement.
{"formula": "AgNO2", "space_group": "Imm2", "property": "relaxed structure and formation energy", "method": {"name": "r²SCAN+rVV10", "program": "dft", "known_error": "On layered crystals in our tests, it missed measured formation enthalpies by 0.08 eV per atom and volumes by 1.9% on average. Its competing phases and elements may have used any of our builds. Put on one zero, their energies agreed within 0.13 meV per atom in nine of ten, but about one magnetic run in fifty ended in another state."}, "notes": ["The hull is built from a list of measured and predicted phases of these elements, in the same method. Most of those were relaxed by a learned potential and then loosely by DFT, which in a few left the potential's cell as it was.", "In our tests the cohesive energies of 22 transition metals missed by 0.4 eV per atom on average, and a compound carries its elements' errors in proportion.", "The formation energy is relative to fcc Ag, N₂ molecules and O₂ molecules.", "r²SCAN+rVV10 puts Cu's and Ag's filled d levels too high, so such a compound's gap is typically 0.8 to 1.5 eV too narrow, and can close."], "caution": "Some of these results are doubtful; see the notes after them.", "values": {"formation_energy_eV_per_atom": -0.185, "energy_above_hull_meV_per_atom": 103, "cohesive_energy_eV_per_atom": 3.6, "band_gap_eV": 1.35, "gap_is_direct": false, "least_direct_gap_eV": 1.78, "density_g_per_cm3": 4.99, "volume_Å3_per_atom": 12.8, "magnetic_order": "none", "dimensions_of_bonding": 3, "is_polar": true, "nearest_neighbours_Å": {"N–O": 1.25, "Ag–N": 2.26}, "neighbours": {"Ag": "1 N at 2.26 Å, 6 O (2 at 2.42 and 4 at 2.67 Å) and 2 Ag at 3.16 Å [1 more N at 2.86 Å]", "N": "2 O at 1.25 Å (115° apart) and 1 Ag at 2.26 Å", "O": "1 N at 1.25 Å and 3 Ag (1 at 2.42 and 2 at 2.67 Å)"}, "lowest_mixture_of_other_formulas": [{"formula": "AgNO3", "space_group": "Pbca", "share_of_atoms": 0.781, "formation_energy_eV_per_atom": -0.34, "structure_is_from": "the Materials Project"}, {"formula": "Ag3O", "space_group": "P-31m", "share_of_atoms": 0.125, "formation_energy_eV_per_atom": -0.144, "structure_is_from": "the Materials Project"}, {"formula": "N2", "space_group": "P4_2/mnm", "share_of_atoms": 0.094, "formation_energy_eV_per_atom": -0.047, "structure_is_from": "the Materials Project"}], "energy_above_that_mixture_meV_per_atom": 103}, "measured": ["Measured at an unlisted temperature: a = 3.528 Å, b = 6.172 Å and c = 5.181 Å (Ohba and Saito, Acta Crystallographica B, 1981; COD 2105346). The relaxed volume is 9.2% smaller. In the measured cell, the relaxed fractional coordinates put every atom within 0.03 Å of its measured place.", "The measured enthalpy of formation is −0.117 eV per atom, at 298 K, taken here to be of the form with space group Imm2 (quoted by Stern, Journal of Physical and Chemical Reference Data, 1972).", "The measured standard entropy is 32.05 J/(K·mol of atoms), at 298 K (quoted by Stern, Journal of Physical and Chemical Reference Data, 1972).", "A measured enthalpy of formation is usually for about 298 K, and from the elements in their standard states. It includes zero-point motion and the heat that the compound and its elements take up from 0 K, which a calculated formation energy leaves out.", "Measured: density 4.45 g/cm³ (293 K).", "Measured: density 4.453 g/cm³ (orthorhombic, 299 K).", "Measured: density 4453 kg/m³ (298 K).", "Measured: formation enthalpy -44.4 kJ/mol (298.15 K).", "Measured: formation enthalpy -45 kJ/mol (orthorhombic, 298 K).", "Measured: formation enthalpy -45.08 kJ/mol (298.15 K, evaluated value quoted from National Bureau of Standards Technical Note 270).", "Measured: volume 14.10 Å³/atom (diffraction)."], "structure": {"cell": {"a": 3.159, "b": 6.336, "c": 5.115}, "sites": [["Ag", "2a", 0, 0, 0], ["N", "2a", 0, 0, 0.4414], ["O", "4d", 0, 0.1662, 0.5738]], "relaxed_in": "r²SCAN+rVV10", "before_relaxation": {"source": "a measured one from the Crystallography Open Database", "space_group": "Imm2", "cell": {"a": 3.528, "b": 6.172, "c": 5.181}, "sites": [["Ag", "2a", 0, 0, 0], ["N", "2a", 0, 0, 0.4446], ["O", "4d", 0, 0.1701, 0.5747]]}}, "notes_on_the_results": {"notes": ["DFT reaches this structure both by itself and after a learned potential has taken the relaxation's first steps. No distortion of lower symmetry was looked for, except any that an order of spins or orbitals brings, so the crystal may be unstable against one.", "In a separate calculation of its elastic constants at 0 K, a strain lowered the structure's energy, so it came out mechanically unstable. These values are for it undistorted.", "Its volume ends 9% smaller and its cell's a ends 10% shorter than in the measured structure from which it began, which is beyond the usual error.", "Through its 6 O, Ag shares edges with 2 Ag, and corners with 8 Ag (Ag–O–Ag 118°). That count leaves out N.", "The crystal's strongest bonds, judged by their lengths, formed chains before its relaxation, and now form a three-dimensional network. A bond that joins them, Ag–Ag, has shortened from 3.53 to 3.16 Å.", "Another structure of this formula, one from the Materials Project in space group C2, lies 1 meV per atom below the crystal, which counts as a tie, and has nearly the same volume.", "No moments survive from a start with parallel spins.", "The band gap is indirect, from the zone-boundary point k = (0.5, 0.5, 0) to the zone-boundary point k = (0.5, 0, 0.5). The least direct gap lies at the zone-boundary point k = (0.5, 0.5, 0). Here k is in the reciprocal axes of the conventional cell."]}, "run_times": {"relaxation_and_ground_state": ["r²SCAN+rVV10 single point, 2 runs (4 atoms, 192 k-points, spin-polarised): 4 to 8 s each on 4 vCPUs (AMD EPYC).", "r²SCAN+rVV10 relaxation, 4 runs (4 atoms): from 5 s (96 k-points, 7 steps) to 10 s (720 k-points, 2 steps) on 4 vCPUs (AMD EPYC), summing to 30 s.", "r²SCAN+rVV10 single point with band energies, 3 runs (4 atoms, 192 k-points): from 5 s (bands at 45 k-points) to 8 s (bands at 229 k-points) on 4 vCPUs (AMD EPYC), summing to 19 s.", "Together these used 4.1 vCPU-minutes."]}}